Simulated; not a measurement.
{"formula": "Cs3Cd2PaO6", "space_group": "P-3m1", "property": "spin–orbit splittings at the band edges", "method": {"name": "r²SCAN with spin–orbit coupling", "program": "dft", "known_error": "In our tests on 11 semiconductors with no atom heavier than tellurium, r²SCAN's split-off energies were typically 5% under the measured ones (in Carrier and Wei, arXiv:cond-mat/0403409), while its gaps are usually too narrow, and its spin splittings have had only one test against measurement (Sakano et al., arXiv:1205.3005)."}, "notes": ["The bands, and so the gap, were made self-consistent with spin–orbit coupling, with no atom moved.", "The crystal has an inversion, which with time reversal keeps every level twofold, so no band's spins are split.", "The remaining notes are on the crystal's structure and ground state.", "Few compounds of Pa have been made, so a missing competing phase is likelier than usual.", "Where empty 5f levels set the gap, that in r²SCAN can be far narrower than a hybrid functional's, and we haven't tested it against measurement."], "caution": "Some of these results are doubtful; see the notes after them.", "values": {"r²SCAN_gap_without_the_coupling_eV": 1.99, "r²SCAN_gap_with_the_coupling_eV": 1.9, "valence_top_at": "K", "conduction_bottom_at": "Γ", "valence_spin_splitting_meV": 0, "valence_spin_splitting_coefficient_α_eV_Å": 0, "conduction_spin_splitting_meV": 0, "conduction_spin_splitting_coefficient_α_eV_Å": 0}, "structure": {"cell": {"a": 6.562, "c": 7.713}, "sites": [["Cs", "1a", 0, 0, 0], ["Cs", "2d", "1/3", "2/3", 0.2672], ["Cd", "2d", "1/3", "2/3", 0.6979], ["Pa", "1b", 0, 0, 0.5], ["O", "6i", 0.1514, 0.8486, 0.6744]], "relaxed_in": "r²SCAN", "starting_structure": "a calculated one from the Alexandria database"}, "ground_state": {"method": "r²SCAN", "program": "dft", "energy_above_hull_meV_per_atom": 76, "magnetic_order": "none"}, "notes_on_the_results": {"notes": ["Without the coupling, the valence edge at K has three levels within 678 meV. With it, the second pair of levels there lies 522 meV lower than the first, and the third 911 meV lower. The closest fit to one threefold level has a split-off energy of 470 meV. That doesn't count as a value, since levels so far apart may be unrelated, and fit by chance.", "Without the coupling, the conduction edge isn't a threefold level that lies clear of the other bands, so it gets no split-off energy."]}, "run_times": {"this_property": ["r²SCAN+SOC single point with band energies (12 atoms, 36 k-points, with a search for the band edges over many further k-points): 16 s on 16 vCPUs (Intel Xeon)."]}}